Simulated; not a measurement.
{"formula": "MgHf2O5", "space_group": "Cmcm", "property": "Seebeck coefficient against doping and temperature", "of": {"carriers": "electrons"}, "method": {"name": "Boltzmann equation at a constant relaxation time, on HSE06's bands with spin–orbit coupling, as our own script fitted them to its levels and r²SCAN's", "program": "The DFT code and BoltzTraP2 26.3.1", "known_error": "In our only tests with gaps over 1 eV in r²SCAN, on three oxides and TiCoSb, whose gaps reach 2.2 eV, it fell short of all 14 measured coefficients, typically by a third. Our checks add no k-points between the lines that a note describes, so a value can occasionally be off by several times what they show, above all where many bands cross near an edge, as in a supercell."}, "notes": ["Each mass is that of one parabolic band with as many electrons and the same conductivity or Seebeck coefficient.", "The values without an axis are for grains of all orientations side by side.", "While one sign of carrier conducts, the coefficient depends on how the relaxation time changes with energy, and not on its length. The second set of values has scattering in proportion to the density of states, which in doped crystals missed measurements by more, nearly always falling short, and sometimes had the wrong sign.", "Doping only moves the Fermi level in the static crystal's bands, which is crude at 10²¹ per cm³. Phonon drag and polarons are left out, and whether the crystal can be so doped or so heated isn't calculated.", "The remaining notes are on the crystal's structure and ground state.", "The gap in r²SCAN is typically 20 to 30% too narrow, by our tests."], "structure": {"cell": {"a": 3.953, "b": 10.297, "c": 10.407}, "sites": [["Mg", "4c", 0, 0.1854, 0.25], ["Hf", "8f", 0, 0.1369, 0.5684], ["O", "4c", 0, 0.7717, 0.25], ["O", "8f", 0, 0.0491, 0.1136], ["O", "8f", 0, 0.3063, 0.0672]], "relaxed_in": "r²SCAN", "starting_structure": "a guess, made by putting other elements into another crystal's structure, and relaxing or resizing it with learned potentials"}, "values": {"net_doping_per_cm3": [1e+18, 1e+19, 1e+20, 1e+21], "seebeck_coefficient_microvolt_per_K": {"300 K": [-403, -212, -85, -44], "600 K": [-523, -330, -173, -81], "900 K": [-620, -424, -245, -114]}, "seebeck_coefficient_with_scattering_by_density_of_states_microvolt_per_K": {"300 K": [-357, -168, -34, 15], "600 K": [-443, -248, -73, 40], "900 K": [-511, -314, -127, 19]}, "seebeck_coefficient_by_axis_microvolt_per_K": {"a": {"300 K": [-402, -211, -88, -60], "600 K": [-535, -342, -192, -106], "900 K": [-648, -452, -275, -143]}, "b": {"300 K": [-405, -214, -89, -31], "600 K": [-522, -328, -167, -64], "900 K": [-608, -412, -231, -91]}, "c": {"300 K": [-401, -211, -78, -35], "600 K": [-513, -319, -157, -60], "900 K": [-599, -403, -223, -89]}}, "conductivity_over_relaxation_time_1e18_per_ohm_m_s": {"300 K": [0.056, 0.56, 5.2, 27], "600 K": [0.049, 0.48, 4.3, 24], "900 K": [0.036, 0.35, 3.2, 20]}, "conductivity_over_relaxation_time_by_axis_1e18_per_ohm_m_s": {"a": {"300 K": [0.054, 0.54, 4.9, 34], "600 K": [0.048, 0.48, 4.4, 31], "900 K": [0.039, 0.38, 3.6, 27]}, "b": {"300 K": [0.061, 0.61, 5.8, 26], "600 K": [0.054, 0.53, 4.7, 23], "900 K": [0.038, 0.38, 3.4, 19]}, "c": {"300 K": [0.054, 0.53, 4.8, 20], "600 K": [0.045, 0.44, 3.8, 17], "900 K": [0.031, 0.3, 2.6, 14]}}, "fermi_level_above_the_conduction_band_bottom_eV": {"300 K": [-0.05, 0.01, 0.14, 0.32], "600 K": [-0.17, -0.05, 0.1, 0.3], "900 K": [-0.34, -0.16, 0.03, 0.27]}, "conductivity_mass_in_electron_masses": {"300 K": [0.5, 0.51, 0.55, 1.1], "600 K": [0.57, 0.58, 0.66, 1.2], "900 K": [0.79, 0.8, 0.88, 1.4]}, "seebeck_mass_in_electron_masses": {"300 K": [0.49, 0.49, 0.64, 1.5], "600 K": [0.63, 0.65, 0.81, 1.4], "900 K": [0.89, 0.9, 1.0, 1.4]}, "highest_power_factor_over_relaxation_time_1e10_W_per_m_K2_s": {"300 K": 6.4, "600 K": 18, "900 K": 28}, "doping_at_that_power_factor_per_cm3": {"300 K": 4e+20, "600 K": 5e+20, "900 K": 6e+20}, "seebeck_coefficient_at_that_power_factor_microvolt_per_K": {"300 K": -63, "600 K": -109, "900 K": -142}, "with_a_coefficient_of_at_least_100_microvolt_per_K": {"highest_power_factor_over_relaxation_time_1e10_W_per_m_K2_s": {"300 K": 3.1}, "doping_at_that_power_factor_per_cm3": {"300 K": 6e+19}, "seebeck_coefficient_at_that_power_factor_microvolt_per_K": {"300 K": -100}}, "gap_of_these_bands_eV": 6.44}, "ground_state": {"method": "r²SCAN", "program": "dft", "energy_above_hull_meV_per_atom": 42, "magnetic_order": "none"}, "notes_on_the_results": {"notes": ["The bands are r²SCAN's, corrected by a fit to HSE06's own levels at 53 k-points. Near the edges the fit misses a point that is left out of it by about 8 meV, on average.", "The bands have a gap of 6.44 eV, against a gap of 5.41 eV in r²SCAN with spin–orbit coupling.", "Within 0.3 eV of their bottom, the conduction bands have minima at Γ (one valley) and at the zone-boundary point k = (0, 1, 0) (one valley, 0.22 eV higher). Here k is in the reciprocal axes of the conventional cell. Valleys with a barrier of under 15 meV between them count as one. Where two bands cross, the interpolation can make the crossing look like a valley.", "The sums count the calculated bands' states within 1.2 eV of the band edges, with BoltzTraP2's limit on the Fermi function's argument (fd._FD_XMAX) set to 60. For the second set, our script finds the mean squared velocity at each energy in bins of 0.005 meV, on up to eight randomly shifted k-meshes.", "BoltzTraP2 interpolated the bands from 619 k-points that symmetry leaves distinct, and misses further points near the edges by about 1 meV. The crystal's lattice planes lie up to 10.4 Å apart, so each k-point near a band edge was put on a line of 12 across the zone, at right angles to those planes. As a check, the sums were repeated with lines of half as many, and with a Fourier series that is smoother from one line to the next, each time with other random shifts. That changes the given tables of Seebeck coefficients and conductivities by 3% or less, with a coefficient's size taken as at least 86 μV/K and at most 500.", "The highest power factor is sought among the dopings of 10¹⁷ to 10²¹ per cm³ that give the coefficient the carriers' own sign, and leave the Fermi level within 0.5 eV of the gap. At 300 K its coefficient is under 100 μV/K in size, so the carriers' own conduction of heat would leave a poor thermoelectric."]}, "run_times": {"this_property": ["r²SCAN+SOC single point with band energies, 11 runs (16 atoms, 48 k-points): from 23 s (bands at 40 k-points) to 91 s (bands at 79 k-points) on 16 vCPUs, summing to 9.8 min.", "Gaussian-process model of a hybrid's correction to the bands, 4 runs: 2 to 3 s each on 4 vCPUs (Intel Xeon), summing to 9 s.", "HSE06+SOC single point with band energies, 6 runs (16 atoms, 24 k-points, light settings): from 81 s (bands at 6 k-points) to 1.8 min (bands at 9 k-points) on 32 vCPUs (AMD EPYC), summing to 9.6 min.", "BoltzTraP2, band interpolation and Boltzmann transport, 3 runs (16 atoms, 16 bands): from 37 s to 45 s (both of those: 619 irreducible k-points) on 4 vCPUs (AMD EPYC), summing to 2.0 min.", "BoltzTraP2, band interpolation and search for valleys (16 atoms, 16 bands, 228 irreducible k-points): 4 s on 4 vCPUs (AMD EPYC).", "Together these used 7.9 vCPU-hours."]}}